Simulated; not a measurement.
{"formula": "Sr2SnTe3", "space_group": "Immm", "property": "Seebeck coefficient against doping and temperature", "of": {"carriers": "electrons"}, "method": {"name": "Boltzmann equation at a constant relaxation time, on r²SCAN's bands with spin–orbit coupling and without rVV10", "program": "The DFT code and BoltzTraP2 26.3.1", "known_error": "In our only tests with gaps over 1 eV in r²SCAN, on three oxides and TiCoSb, whose gaps reach 2.2 eV, it fell short of all 14 measured coefficients, typically by a third."}, "notes": ["BoltzTraP2 interpolated the bands from 657 k-points that symmetry leaves distinct, and misses further points near the edges by about 1 meV.", "Each mass is that of one parabolic band with as many electrons and the same conductivity or Seebeck coefficient.", "While one sign of carrier conducts, the coefficient depends on how the relaxation time changes with energy, and not on its length. The second set of values has scattering in proportion to the density of states, which in doped crystals missed measurements by more, nearly always falling short, and sometimes had the wrong sign.", "The highest power factor is sought among the dopings of 10¹⁷ to 10²¹ per cm³ that give the coefficient the carriers' own sign, and leave the Fermi level within 0.5 eV of the gap.", "Doping only moves the Fermi level in the static crystal's bands, which is crude at 10²¹ per cm³. Phonon drag and polarons are left out, and whether the crystal can be so doped or so heated isn't calculated.", "The remaining notes are on the crystal's structure and ground state.", "The gap in r²SCAN+rVV10 is typically 20 to 30% too narrow, by our tests."], "caution": "Some of these results are doubtful; see the notes after them.", "structure": {"cell": {"a": 4.647, "b": 6.563, "c": 13.991}, "sites": [["Sr", "4i", 0, 0, 0.333], ["Sn", "2a", 0, 0, 0], ["Te", "2d", 0.5, 0, 0.5], ["Te", "4j", 0.5, 0, 0.1608]], "relaxed_in": "r²SCAN+rVV10", "starting_structure": "a calculated one from the Alexandria database"}, "values": {"net_doping_per_cm3": [1e+18, 1e+19, 1e+20, 1e+21], "seebeck_coefficient_microvolt_per_K": {"300 K": [-493, -297, -112, -23], "600 K": [-572, -375, -184, -43], "900 K": [-618, -423, -229, -58]}, "seebeck_coefficient_with_scattering_by_density_of_states_microvolt_per_K": {"300 K": [-458, -265, -92, -45], "600 K": [-534, -337, -146, -61], "900 K": [-582, -385, -194, -69]}, "seebeck_coefficient_by_axis_microvolt_per_K": {"a": {"300 K": [-475, -279, -94, 27], "600 K": [-538, -340, -144, 21], "900 K": [-568, -373, -176, -33]}, "b": {"300 K": [-494, -298, -113, -23], "600 K": [-573, -376, -186, -43], "900 K": [-619, -424, -230, -59]}, "c": {"300 K": [-409, -216, -104, 9], "600 K": [-572, -379, -226, -21], "900 K": [-624, -453, -267, -78]}}, "conductivity_over_relaxation_time_1e18_per_ohm_m_s": {"300 K": [0.18, 1.8, 17, 120], "600 K": [0.17, 1.6, 16, 120], "900 K": [0.15, 1.5, 15, 120]}, "conductivity_over_relaxation_time_by_axis_1e18_per_ohm_m_s": {"a": {"300 K": [0.019, 0.18, 1.6, 2.8], "600 K": [0.014, 0.14, 1.2, 2.9], "900 K": [0.011, 0.11, 0.95, 3.0]}, "b": {"300 K": [0.52, 5.1, 49, 370], "600 K": [0.48, 4.8, 46, 360], "900 K": [0.45, 4.5, 43, 350]}, "c": {"300 K": [0.002, 0.018, 0.085, 1.4], "600 K": [0.0013, 0.012, 0.11, 1.3], "900 K": [0.0013, 0.013, 0.13, 1.3]}}, "undoped_seebeck_coefficient_microvolt_per_K": {"900 K": -358}, "undoped_seebeck_coefficient_with_scattering_by_density_of_states_microvolt_per_K": {"900 K": -638}, "undoped_seebeck_coefficient_by_axis_microvolt_per_K": {"a": {"900 K": -224}, "b": {"900 K": -372}, "c": {"900 K": 635}}, "undoped_conductivity_over_relaxation_time_1e18_per_ohm_m_s": {"900 K": 0.012}, "undoped_conductivity_over_relaxation_time_by_axis_1e18_per_ohm_m_s": {"a": {"900 K": 0.00093}, "b": {"900 K": 0.036}, "c": {"900 K": 0.00038}}, "undoped_carriers_of_each_sign_per_cm3": {"900 K": 5.8e+16}, "fermi_level_above_the_conduction_band_bottom_eV": {"300 K": [-0.09, -0.02, 0.06, 0.33], "600 K": [-0.22, -0.1, 0.04, 0.33], "900 K": [-0.38, -0.2, -0.01, 0.33]}, "conductivity_mass_in_electron_masses": {"300 K": [0.16, 0.16, 0.17, 0.23], "600 K": [0.17, 0.17, 0.18, 0.23], "900 K": [0.18, 0.18, 0.19, 0.24]}, "seebeck_mass_in_electron_masses": {"300 K": [1.0, 0.99, 0.89, 0.76], "600 K": [0.92, 0.92, 0.9, 0.72], "900 K": [0.89, 0.89, 0.89, 0.66]}, "highest_power_factor_over_relaxation_time_1e10_W_per_m_K2_s": {"300 K": 24, "600 K": 56, "900 K": 89}, "doping_at_that_power_factor_per_cm3": {"300 K": 5e+19, "600 K": 2e+20, "900 K": 3e+20}, "seebeck_coefficient_at_that_power_factor_microvolt_per_K": {"300 K": -161, "600 K": -146, "900 K": -158}, "gap_of_these_bands_eV": 1.31}, "ground_state": {"method": "r²SCAN+rVV10", "program": "dft", "energy_above_hull_meV_per_atom": 38, "magnetic_order": "none"}, "notes_on_the_results": {"notes": ["The bands have a gap of 1.31 eV, against a gap of 1.37 eV without spin–orbit coupling.", "Within 0.3 eV of their bottom, the conduction bands have minima at the zone-boundary point k = (0.5, 0.5, 0) (2 valleys) and at the zone-boundary point k = (0, 0.5, 0.5) (2 valleys, 0.18 eV higher). Here k is in the reciprocal axes of the conventional cell. Valleys with a barrier of under 15 meV between them count as one.", "The undoped values hang on the gap, and the coefficient above all on the assumption that electrons and holes have the same relaxation time. At 900 K they hold only for a perfect crystal, since a real one's defects can outnumber so few carriers. At 300 and 600 K the gap is too wide for the sums to give them.", "The values without an axis are for grains of all orientations side by side. It can conduct under 5% as well along a and along c as it does at best, so the coefficient there is of little use, and a few carriers of the other sign can set it."]}, "run_times": {"this_property": ["r²SCAN single point, 2 runs (6 atoms): 6 s (48 k-points) and 11 s (200 k-points) on 4 vCPUs (AMD EPYC).", "r²SCAN single point with band energies, 4 runs (6 atoms, 48 k-points): from 9 s (bands at 30 k-points) to 18 s (bands at 80 k-points) on 4 vCPUs (AMD EPYC), summing to 50 s.", "r²SCAN+SOC single point with band energies, 4 runs (6 atoms, 48 k-points): from 12 s (bands at 40 k-points) to 66 s (bands at 261 k-points) on 16 vCPUs (Intel Xeon), summing to 2.5 min.", "BoltzTraP2, band interpolation and Boltzmann transport (6 atoms, 7 bands, 657 irreducible k-points): 18 s on 4 vCPUs (Intel Xeon).", "BoltzTraP2, band interpolation and search for valleys (6 atoms, 7 bands, 657 irreducible k-points): 16 s on 4 vCPUs (Intel Xeon).", "Together these used 46 vCPU-minutes."]}}